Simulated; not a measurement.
{"formula": "AgCu2PS4", "space_group": "I-42m", "property": "point defect", "of": {"defect": "As on S's site"}, "method": {"name": "r²SCAN supercell at one k-point, searched from several starting structures in PBEsol, corrected for its size, and set against HSE06's band edges", "program": "VASP 6.6.1, with our DFT code for the band edges and the permittivity, and pydefect 0.10.1 for the correction", "known_error": "Twenty-four acceptors' levels were 0.26 eV from measured ones on average, and mostly too deep; formation energies were 0.5 eV off for Schottky and Frenkel pairs, nearly all in halides, and a like calculation of neutral oxygen vacancies was 0.8 eV off."}, "notes": ["Charges from +3 to −1 were calculated, in a supercell of 48 atoms whose images lie 10.0 Å apart. There, at one mean-value k-point, away from Γ, VASP relaxed 14 defect structures with PBEsol, and then, with r²SCAN, the best at each charge that the defect held. A relaxation stops, often at its first step in the second functional, once it is predicted to gain under 4 meV more in the first or 8 meV in the second, and that gain is counted. One that runs out of steps may have up to 50 meV left. The size correction (after Kumagai and Oba) uses a static permittivity of 9.8 to 10.0 by axis.", "The remaining notes are on the crystal's structure and ground state.", "r²SCAN puts Cu's and Ag's filled d levels too high, so such a compound's gap is typically 0.6 to 1.1 eV too narrow, and can close."], "caution": "Some of these results are doubtful; see the notes after them.", "values": {"host_band_gap_eV": 2.53, "stable_charges": [0, -1], "transition_levels": [{"charges": "0/-1", "above_valence_band_eV": 1.32, "below_conduction_band_eV": 1.22}], "formation_energy_with_fermi_level_at_valence_band_top_eV": {"+1": 0.97, "0": 0.96, "-1": 2.27}, "formation_energy_with_fermi_level_in_mid_gap_eV": 0.96, "growth_for_these_energies": {"favours_the_defect": "most", "chemical_potentials_from_elements_at_0_K_eV": {"As": 0.0, "S": -0.5}, "in_equilibrium_with": ["elemental Ag", "elemental As", "solid Ag₃PS₄ from the Materials Project", "solid Cu₃PS₄ from the Materials Project", "solid Cu₂P₇ from the Materials Project"]}, "unpaired_electrons": {"0": 1, "-1": 0}, "capture_of_a_carrier": {"charge_before": -1, "captures": "hole", "zero_phonon_line_eV": 1.32, "relaxation_energy_eV": 0.13, "mean_phonon_energy_meV": 41, "huang_rhys_factor": 3.1, "classical_barrier_to_nonradiative_capture_eV": 2.77, "emission_peak_if_radiative_eV": 1.19, "emission_width_at_300_K_eV": 0.21}}, "structure": {"cell": {"a": 5.503, "c": 9.73}, "sites": [["Ag", "2a", 0, 0, 0], ["Cu", "4d", 0, 0.5, 0.25], ["P", "2b", 0, 0, 0.5], ["S", "8i", 0.2139, 0.2139, 0.3722]], "relaxed_in": "r²SCAN", "starting_structure": "a calculated one from the Alexandria database"}, "ground_state": {"method": "r²SCAN", "program": "our DFT code", "energy_above_hull_meV_per_atom": 0, "magnetic_order": "none"}, "notes_on_the_results": {"notes": ["Aligned by the mean electrostatic potential, HSE06's valence-band top lies 0.70 eV below r²SCAN's, and its conduction-band bottom 0.19 eV above r²SCAN's, whose gap is 1.64 eV with the supercell's settings. Unless it is said below, a deep level stays put while those edges move, so its depth changes by that edge's shift.", "No positive state was found to be stable in the gap (though the crossing (+1/0) lies only 0.01 eV inside the valence band).", "At a charge of −1, it has 1 P at 2.20 Å, 2 Cu at 2.33 Å and 1 Ag at 2.49 Å, where S had 1 P at 2.08 Å, 2 Cu at 2.30 Å and 1 Ag at 2.55 Å. At a charge of 0, with one unpaired electron and 59% of the atoms' spin on one As, one Ag and two Cu, it has 1 P at 2.25 Å, 2 Cu at 2.32 Å and 1 Ag at 2.56 Å, where S had 1 P at 2.08 Å, 2 Cu at 2.30 Å and 1 Ag at 2.55 Å.", "At a charge of −1 the defect can capture a hole from the valence-band top, which frees 1.32 eV. The atoms then move, by 1.6 amu^½ Å in mass-weighted distance, and give 0.13 eV to phonons, so the emission peaks at 1.19 eV. Of that relaxation, 0.04 eV is the correction for the cell's size, mostly for the ions' polarisation beyond it. The motion and its forces are only those within the cell. By the forces that set off that motion, the phonons' mean energy is 41 meV, and so the Huang–Rhys factor is 3.1. That makes the band 0.17 eV wide at half its height in the cold, and 0.21 eV at 300 K. The two states' parabolas cross 2.8 eV up, which is the classical barrier to capture without light. Any error in HSE06's gap passes into these energies. Stiff modes rule the phonons' mean energy, so the Huang–Rhys factor is a lower bound. In our tests in GaN, this method's emission peaks were 0.15 to 0.9 eV too low.", "These further numbers aren't settled. At a charge of 0 the search for a trapped hole found one that is bound by 0.93 eV, but only 20% of it lies on its leading atom. The distortion that traps the hole costs 0.13 eV, so that its light would peak at 1.47 eV.", "These numbers aren't settled, and are only for information. With the Fermi level at the valence-band top, the formation energy came out at 2.12 eV at a charge of +2.", "With the Fermi level at the valence-band top, the formation energy is 2.88 eV at a charge of +3. By these runs that charge is never stable, and in a larger cell the defect may not keep it.", "With the Fermi level less than 0.26 eV below the conduction-band bottom its energy is below zero, so it would form until it had pushed the Fermi level back.", "At a charge of +1, where it isn't stable, the last carriers may be the band's own, which only so small a cell holds near the defect. Only the nearest neighbours are listed, so longer bonds may be left out. HSE06 often makes so wide a gap too narrow, by a few tenths of an eV or, in the widest, by over 2 eV, so levels may lie further from one edge or both than is given, and one just inside the true gap may be missed. The edges' error also passes into the formation energies of charged states, and of those with a shallow or localised carrier.", "Another form of this crystal is 2 meV per atom lower, so this one may be unstable to a distortion that this supercell can't hold."]}, "run_times": {"this_property": ["Our DFT code, r²SCAN single point (8 atoms, 75 k-points): 4 s on 4 vCPUs (AMD EPYC).", "Our DFT code, HSE06 single point with band energies (8 atoms, 75 k-points, bands at 3 k-points): 39 s on 16 vCPUs (AMD EPYC).", "Our DFT code, r²SCAN single point with band energies (8 atoms, 147 k-points, bands at 4 k-points): 10 s on 4 vCPUs (AMD EPYC).", "Our DFT code, r²SCAN DFPT Γ-point phonons, permittivity and Born charges with their ground state (8 atoms, 5×5×5 k-mesh, further k-points of its own for the field's response): 34 s on 16 vCPUs (AMD EPYC).", "pydefect, finite-size charge corrections, 23 runs: 2 to 7 s each on 4 vCPUs (AMD EPYC), summing to 54 s.", "Its runs, timed or not, include those on the perfect crystal, and any on an element, but not those behind its hull of competing phases."]}}